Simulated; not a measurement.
{"formula": "KMnAcCl6", "space_group": "P-31c", "property": "magnetic ground state among collinear orders", "method": {"name": "r²SCAN+U+rVV10 (U = 1.7 eV on Mn)", "program": "dft", "known_error": "On oxides and halides with a U in our tests, it told rightly whether a magnet has a net moment or is an antiferromagnet in 158 of 184, missed measured ordered moments by 0.3 μB on average, and gave an order to 10 of 11 that really have none."}, "notes": ["The moments are spins alone, and a site's is that within a sphere whose radius is about 0.4 of its atom's shortest bond.", "The values with spin–orbit coupling rest on a further run, with no atom moved and the spins started along c. All the others leave it out.", "In our tests on five chlorides and bromides, the gap in r²SCAN with a U was up to 1.5 eV too narrow."], "caution": "Some of these results are doubtful; see the notes after them.", "structure": {"cell": {"a": 7.112, "c": 12.676}, "sites": [["K", "2b", 0, 0, 0], ["Mn", "2c", "1/3", "2/3", 0.25], ["Ac", "2d", "2/3", "1/3", 0.25], ["Cl", "12i", 0.0361, 0.3812, 0.1326]], "relaxed_in": "r²SCAN+U+rVV10 (U = 1.7 eV on Mn)", "starting_structure": "a calculated one from the Alexandria database"}, "values": {"magnetic_order": "antiferromagnetic", "kind_of_order_is_decided_in_this_method": false, "net_moment_μB_per_formula_unit": 0.0, "site_moments_μB": {"Mn": [4.51, -4.51]}, "with_spin_orbit": {"sizes_of_spin_moments_μB": {"Mn": 4.51}}, "without_it_on_the_same_k_points": {"sizes_of_spin_moments_μB": {"Mn": 4.51}}, "list_of_orders": [{"order": "the ground state's order (spins opposed in none of the Mn–Mn pairs at 7.11 Å and all at 7.55 Å)", "energy_meV_per_magnetic_atom": -0.1}, {"order": "spins opposed in 2/3 of the Mn–Mn pairs at 7.11 Å and 2/3 at 7.55 Å", "energy_meV_per_magnetic_atom": -0.1}, {"order": "spins opposed in 2/3 of the Mn–Mn pairs at 7.11 Å and half at 7.55 Å", "energy_meV_per_magnetic_atom": -0.1}, {"order": "spins opposed in none of the Mn–Mn pairs at 7.11 Å and half at 7.55 Å", "energy_meV_per_magnetic_atom": -0.1}, {"order": "parallel spins", "energy_meV_per_magnetic_atom": 0}]}, "ground_state": {"method": "r²SCAN+U+rVV10", "program": "dft", "energy_above_hull_meV_per_atom": 103}, "notes_on_the_results": {"notes": ["By their coarse meshes of k-points, the list's energies can be several meV off.", "The magnetic order is undecided, since the lowest states are too close to rank with confidence. One of them has a net moment of 5.0 μB per formula unit, and the values are for another. Spins are parallel out to 7.11 Å, and opposed in all of the Mn–Mn pairs at 7.55 Å and in all at 10.37 Å. The spins form alternating (001) layers, 6.3 Å apart. With its spins parallel, the net moment is 5.00 μB per formula unit, which counts the spin outside the spheres too. The spins lie 7.1 Å or more apart and hardly couple, so they would be paramagnetic at all but the lowest temperatures.", "This is the lowest state found from six collinear starts. The list's distances and energies, per Mn, are from rougher runs with fewer k-points, on the structure relaxed from parallel spins. With the full k-points, and relaxed only where that promised a gain, this state lies 0.1 meV per Mn below parallel spins. Relaxing this order promised next to no gain, so its structure is the one to which the parallel start relaxed. The gap depends on the order: in r²SCAN+U+rVV10 and on the same k-points, another state, with a net moment of 5.0 μB per formula unit, has a gap that is 0.11 eV narrower. The list leaves out further states, from −0.1 up."]}}